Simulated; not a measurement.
{"formula": "BaAl", "space_group": "P6_3/mmc", "property": "electron–phonon coupling and superconductivity", "method": {"name": "An attempt at harmonic phonons and their coupling to the electrons by linear response in r²SCAN, without spin–orbit coupling, and then at the isotropic Eliashberg equations, with an assumed μ* of 0.13, the conventional value (arXiv:cond-mat/9604124), which we take at the phonons' root mean square energy", "program": "dft"}, "notes": ["The second relaxation and the linear response have no dispersion forces."], "caution": "Some of these results are doubtful; see the notes after them.", "values": {"electron_phonon_coupling_lambda": null, "superconducting_temperature_K": null}, "structure": {"cell": {"a": 4.57, "c": 18.5}, "sites": [["Ba", "4f", "1/3", "2/3", 0.6183], ["Al", "2b", 0, 0, 0.25], ["Al", "2c", "1/3", "2/3", 0.25]], "relaxed_in": "r²SCAN+rVV10", "starting_structure": "a calculated one from the Alexandria database"}, "ground_state": {"method": "r²SCAN+rVV10", "program": "dft", "energy_above_hull_meV_per_atom": 28, "magnetic_order": "none"}, "notes_on_the_results": {"notes": ["No value is given. It is a semimetal or a poor metal, with a plasma energy of 1.4 eV in r²SCAN, whose few carriers depend too much on the functional and the mesh.", "The run's numbers follow all the same. They may be far off.", "The DFT code relaxed the crystal again in r²SCAN, where its volume is 1.9% larger. Linear response gave its harmonic phonons and their coupling to the electrons, on a mesh that stands for a supercell 14 Å wide. The electrons' smearing of 0.4 eV, with which the phonons were calculated, can hide a weak charge-density wave. For the sums over the Fermi surface, the phonons and their coupling were interpolated onto a much denser mesh.", "Coupling: λ = 0.09, with 0.24 states per eV per atom at r²SCAN's Fermi level. The density of states is averaged over much less than 0.1 eV, and a mean over that range differs from it. The phonons that couple have a logarithmic mean of 10.9 meV and a root mean square of 16.5 meV, so λ⟨ω²⟩ = 25 meV². That product goes inversely as the mass of the atoms that move, so it weighs light atoms most, and compares the strength of scattering only between crystals of like masses. The highest phonon is 42.7 meV.", "Phonons under 8.7 meV give half of λ. By wavevector, the 34% of the zone that couples most strongly gives half. The three lowest of the 24 branches give 20%. By the atoms that move, Ba gives 0.05 and Al gives 0.04.", "Transition: the isotropic Eliashberg equations give none down to 0.1 K with an assumed repulsion of μ* = 0.13, or even 0.10.", "The coupling makes the electrons 1 + λ = 1.09 times as heavy, and with that their heat capacity over the temperature is γ = 1.21 mJ/(mol K²) per formula unit. The bands alone give a plasma energy of E = 1.4 eV and a Fermi speed of v = 0.36 × 10⁶ m/s, in the mean over directions. With no isotropic transition, no gap, penetration depth or coherence length is given.", "With an eighth of the points on the mesh for the Fermi surface, λ comes out 5% higher. The full mesh's density of states is within 3% of the converged one. The phonons' own mesh wasn't refined. The phonons were calculated directly at none of the wavevectors that would double the primitive cell, so an instability there could be missed."], "on_the_method": {"known_error": "In our tests on 39 superconductors it gave 0.3 to 5.5 times the measured transition temperature, and typically 1.3 times, on 20 its λ was typically 1.5 times the value inferred from experiment, and a few metals that hardly superconduct, or don't, got transitions of up to 12 K. Those runs had passed the checks that this one failed."}}, "run_times": {"this_property": ["r²SCAN single point (8 atoms, 50 k-points): 6 s on 4 vCPUs (Intel Xeon).", "r²SCAN relaxation (8 atoms, 128 k-points, 5 steps): 13 s on 4 vCPUs (Intel Xeon).", "r²SCAN relaxation (8 atoms, 363 k-points, 2 steps): 7 s on 16 vCPUs (Intel Xeon).", "r²SCAN DFPT electron–phonon coupling with its ground state, Boltzmann resistivity and Eliashberg equations (8 atoms, 72 k-points, 9-point q-mesh, 1,944-point fine k- and q-mesh): 16 min on 32 vCPUs (AMD EPYC).", "Together these used 8.4 vCPU-hours."]}}